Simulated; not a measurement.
{"formula": "LiBa2AlGe2", "space_group": "Ibam", "property": "plasma frequency and Fermi velocity", "method": {"name": "r²SCAN", "program": "The DFT code and BoltzTraP2 26.3.1", "known_error": "In our tests on 28 metals, its plasma frequencies missed the measured ones by 13% in the median and were mostly too high, most of all in the magnets Fe and FeSn, at 1.7 and 2.6 times the measured."}, "notes": ["BoltzTraP2 interpolated the bands from 724 irreducible k-points. The sums over the Fermi surface are at 300 K, without spin–orbit coupling. The plasma frequency is Drude's, unscreened. All electrons are taken to have one mean free path λ, which isn't calculated. Correlations that make electrons heavier are left out."], "caution": "Some of these results are doubtful; see the notes after them.", "structure": {"cell": {"a": 6.554, "b": 15.273, "c": 6.491}, "sites": [["Li", "4a", 0, 0, 0.25], ["Ba", "8j", 0.2387, 0.1614, 0], ["Al", "4b", 0.5, 0, 0.25], ["Ge", "8j", 0.2313, 0.4044, 0]], "relaxed_in": "r²SCAN", "starting_structure": "a calculated one from the Alexandria database"}, "values": {"plasma_frequency_eV": 0.96, "rms_fermi_velocity_1e5_m_per_s": 3.71, "resistivity_times_mean_free_path_1e-16_ohm_m2": 212, "lowest_plasma_frequency_eV": 0.54, "highest_plasma_frequency_eV": 1.15, "resistivity_times_mean_free_path_along_best_axis_1e-16_ohm_m2": 161, "resistivity_times_mean_free_path_along_worst_axis_1e-16_ohm_m2": 456}, "ground_state": {"method": "r²SCAN", "program": "dft", "energy_above_hull_meV_per_atom": 0, "magnetic_order": "none"}, "notes_on_the_results": {"notes": ["The plasma frequency is 1.15 eV along c, 1.07 along a and 0.54 along b, with a root mean square of 0.96. On their own k-mesh, these sums have 0.069 states per eV and atom at the Fermi level.", "The resistivity times λ is 161 × 10⁻¹⁶ Ω m² along c, 173 along a and 456 along b, with a harmonic mean of 212.", "In this method it has few carriers, whose number rests on a slight overlap of the bands, so these figures are only rough."]}, "run_times": {"this_property": ["r²SCAN single point with band energies, 7 runs (12 atoms, 147 k-points): from 9 s (bands at 50 k-points) to 30 s (bands at 724 k-points) on 16 vCPUs, summing to 2.4 min.", "BoltzTraP2, band interpolation and Boltzmann transport, 4 runs (12 atoms): from 2 s (3 bands, 50 irreducible k-points) to 5 s (5 bands, 724 irreducible k-points) on 4 vCPUs (AMD EPYC), summing to 14 s.", "Together these used 39 vCPU-minutes."]}}